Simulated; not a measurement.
{"formula": "Cu[B(OH)4]Cl", "space_group": "P4/n", "property": "magnetic ground state among collinear orders", "method": {"name": "r²SCAN", "program": "dft", "known_error": "On insulators without a U in our tests, it told rightly whether a magnet has a net moment or is an antiferromagnet in 124 of 135, missed measured ordered moments by 0.4 μB on average, and gave an order to 9 of 22 that really have none. Its competing phases and elements may have used one too. Put on one zero, their energies agreed within 0.13 meV per atom in nine of ten, but about one magnetic run in fifty ended in another state."}, "notes": ["The moments are spins alone, and a site's is that within a sphere whose radius is about 0.4 of its atom's shortest bond."], "caution": "Some of these results are doubtful; see the notes after them.", "structure": {"origin_choice": 2, "cell": {"a": 6.131, "c": 5.672}, "sites": [["Cu", "2c", 0.25, 0.25, 0.1275], ["H", "8g", 0.0651, 0.5941, 0.245], ["B", "2a", 0.25, 0.75, 0], ["O", "8g", 0.0632, 0.8056, 0.8496], ["Cl", "2c", 0.25, 0.25, 0.6426]], "relaxed_in": "r²SCAN", "starting_structure": "a measured one from the Crystallography Open Database"}, "values": {"magnetic_order": "antiferromagnetic", "kind_of_order_is_decided_in_this_method": true, "net_moment_μB_per_formula_unit": 0.0, "site_moments_μB": {"Cu": [0.73, -0.73]}, "list_of_orders": [{"order": "the ground state's order (spins opposed in half of the Cu–Cu pairs at 4.57 Å, all at 5.67 Å and all at 6.13 Å)", "energy_meV_per_magnetic_atom": -9.4}, {"order": "spins opposed in half of the Cu–Cu pairs at 4.57 Å, none at 5.67 Å and all at 6.13 Å", "energy_meV_per_magnetic_atom": -9.2}, {"order": "spins opposed in half of the Cu–Cu pairs at 4.57 Å, all at 5.67 Å and half at 6.13 Å", "energy_meV_per_magnetic_atom": -4.9}, {"order": "spins opposed in half of the Cu–Cu pairs at 4.57 Å, none at 5.67 Å and half at 6.13 Å", "energy_meV_per_magnetic_atom": -4.8}, {"order": "parallel spins", "energy_meV_per_magnetic_atom": 0}]}, "ground_state": {"method": "r²SCAN", "program": "dft", "energy_above_hull_meV_per_atom": 3}, "notes_on_the_results": {"notes": ["By their coarse meshes of k-points, the list's energies can be several meV off.", "Spins are opposed in half of the Cu–Cu pairs at 4.57 Å and in all at 5.67 Å. The pairs that Cl bridges at over 140° are Cu–Cl–Cu at 5.67 Å (180°), all opposed.", "This is the lowest state found from nine collinear starts. The list's distances and energies, per Cu, are from rougher runs with fewer k-points, on the structure relaxed from parallel spins. With the two compared states relaxed and with the full k-points, this state lies 9.4 meV per Cu below parallel spins. The list leaves out further states, from −0.5 up.", "Without a U, the gap in r²SCAN of a compound with moments on an open d shell can be several times too narrow."]}}